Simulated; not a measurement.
{"formula": "RaCoF6", "space_group": "P-1", "property": "magnetic ground state among collinear orders", "method": {"name": "r²SCAN+U (U = 2.3 eV on Co)", "program": "dft", "known_error": "On oxides and halides with a U in our tests, it told rightly whether a magnet has a net moment or is an antiferromagnet in 158 of 184, missed measured ordered moments by 0.3 μB on average, and gave an order to 10 of 11 that really have none."}, "notes": ["The moments are spins alone, and a site's is that within a sphere whose radius is about 0.4 of its atom's shortest bond.", "The values with spin–orbit coupling rest on a further run, with no atom moved and the spins started along c. All the others leave it out.", "The crystal's structure is within 0.1 Å of space group R-3.", "Nearly all the compounds of Ra from which the hull is built are copies of like elements' compounds, so a missing competing phase is likelier than usual.", "In our tests on five chlorides and bromides, the gap in r²SCAN with a U was up to 1.5 eV too narrow. We have tested no fluoride, whose gap may be several eV too narrow.", "With a U, an order of the d orbitals can distort a crystal far more than it really does."], "caution": "Some of these results are doubtful; see the notes after them.", "values": {"magnetic_order": "antiferromagnetic", "kind_of_order_is_decided_in_this_method": true, "net_moment_μB_per_formula_unit": 0.0, "site_moments_μB": {"Co": [0.9, -0.9]}, "with_spin_orbit": {"sizes_of_spin_moments_μB": {"Co": 0.9}}, "without_it_on_the_same_k_points": {"sizes_of_spin_moments_μB": {"Co": 0.9}}, "list_of_orders": [{"order": "the ground state's order (spins opposed in all of the Co–Co pairs at 4.85 Å and half at 4.90 Å)", "energy_meV_per_magnetic_atom": -0.6}, {"order": "spins opposed in all of the Co–Co pairs at 4.85 Å and all at 4.90 Å", "energy_meV_per_magnetic_atom": -0.6}, {"order": "spins opposed in all of the Co–Co pairs at 4.85 Å and none at 4.90 Å", "energy_meV_per_magnetic_atom": -0.5}, {"order": "spins opposed in none of the Co–Co pairs at 4.85 Å and half at 4.90 Å", "energy_meV_per_magnetic_atom": -0.2}, {"order": "parallel spins", "energy_meV_per_magnetic_atom": 0}]}, "structure": {"cell": {"a": 4.845, "b": 4.898, "c": 4.902, "alpha": 98, "beta": 97.88, "gamma": 98.02}, "sites": [["Ra", "1a", 0, 0, 0], ["Co", "1h", 0.5, 0.5, 0.5], ["F", "2i", 0.2014, 0.573, 0.2823], ["F", "2i", 0.2829, 0.2016, 0.5726], ["F", "2i", 0.4271, 0.7181, 0.7985]], "relaxed_in": "r²SCAN+U (U = 2.3 eV on Co)", "starting_structure": "a guess, made by putting other elements into another crystal's structure, with its cell estimated from like compounds, by learned potentials and a fit to DFT's volumes"}, "ground_state": {"method": "r²SCAN+U", "program": "dft", "energy_above_hull_meV_per_atom": 0}, "notes_on_the_results": {"notes": ["By their coarse meshes of k-points, the list's energies can be several meV off.", "The lowest orders that were compared lie within 1 meV per magnetic atom of each other, so in this method the crystal would order only below about 10 K, if at all, unless other pairs of spins couple more strongly.", "The crystal's relaxation began in space group R-3 with 8 atoms in the primitive cell, and didn't keep that symmetry.", "Spins are opposed in all of the Co–Co pairs at 4.85 Å and in half at 4.90 Å. The spins form alternating (1 −1 0) layers, 3.7 Å apart.", "This is the lowest state found from 13 collinear starts. The list's distances and energies, per Co, are from rougher runs with fewer k-points, on the structure relaxed from parallel spins. With the full k-points, and relaxed only where that promised a gain, this state lies 0.6 meV per Co below parallel spins. Relaxing this order promised next to no gain, so its structure is the one to which the parallel start relaxed. The list leaves out further states, from −0.2 up.", "The electrons with a U may settle in several states, and this is the lowest that a search found in this cell. The orbitals with a U have less symmetry than the starting structure, and the atoms were free to follow. With parallel spins, the high-spin state, with moments of up to 3.4 μB, lies 57 meV per atom higher."]}}